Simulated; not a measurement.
{"formula": "ZnAl4S7", "space_group": "Pmn2_1", "property": "dielectric response", "method": {"name": "r²SCAN perturbation theory for the field, and r²SCAN+rVV10 finite displacements for the vibrations, at 0 K", "program": "dft", "known_error": "In our tests against measurements, in r²SCAN, electronic permittivities of main-group and closed-shell compounds were typically 4% too high (65 crystals), and static ones under 20 were 4% off (85, mostly measured at room temperature)."}, "notes": ["The indices and the reflectance, at normal incidence, hold well below the gap and above the vibrations, and the polarisability is by Clausius and Mossotti's relation. A single permittivity is a mean over directions, and the single index and the reflectance follow from the mean electronic permittivity. The principal indices are listed lowest first, and the birefringence is their spread.", "Tensors have x along a and y in the plane of a and b, and a Born tensor is that of the atom at its site's listed position, with a row for each direction of the field. An element's sites are numbered in the structure's order.", "The listed frequencies are harmonic, at Γ and transverse, with each degenerate set given once. Stability away from Γ wasn't calculated.", "The static permittivity is for a cell that keeps its shape, so it leaves out any part from a piezoelectric strain.", "The remaining notes are on the crystal's structure and ground state.", "The gap in r²SCAN+rVV10 is typically 20 to 30% too narrow, by our tests."], "structure": {"cell": {"a": 14.886, "b": 6.386, "c": 6.079}, "sites": [["Zn", "2a", 0, 0.2528, 0], ["Al", "4b", 0.1247, 0.3486, 0.4617], ["Al", "4b", 0.2431, 0.8255, 0.4611], ["S", "2a", 0, 0.166, 0.3577], ["S", "4b", 0.1219, 0.6708, 0.3404], ["S", "4b", 0.1299, 0.3292, 0.8344], ["S", "4b", 0.2473, 0.1646, 0.3388]], "relaxed_in": "r²SCAN+rVV10", "starting_structure": "a calculated one from the Materials Project"}, "values": {"static_permittivity": 6.29, "electronic_permittivity": 4.1, "ionic_permittivity": 2.19, "refractive_index": 2.03, "principal_refractive_indices": [1.971, 2.045, 2.058], "birefringence": 0.087, "reflectance_below_the_gap": 0.115, "electronic_polarisability_Å3_per_formula_unit": 35.1, "static_permittivity_tensor": [[6.1, 0, 0], [0, 5.69, 0], [0, 0, 7.08]], "electronic_permittivity_tensor": [[4.18, 0, 0], [0, 3.88, 0], [0, 0, 4.23]], "born_charges_e": [{"site": "Zn", "mean": 1.66, "tensor": [[2.33, 0, 0], [0, 0.58, -0.04], [0, -0.3, 2.08]]}, {"site": "Al1", "mean": 2.53, "tensor": [[2.4, 0.57, 0], [-0.41, 2.46, -0.22], [0.13, 0.27, 2.71]]}, {"site": "Al2", "mean": 2.58, "tensor": [[2.4, -0.38, 0.25], [0.41, 2.67, 0.17], [-0.11, -0.15, 2.67]]}, {"site": "S1", "mean": -1.57, "tensor": [[-2.19, 0, 0], [0, -0.82, -0.07], [0, -0.23, -1.71]]}, {"site": "S2", "mean": -1.65, "tensor": [[-1.54, -0.67, -0.17], [-0.63, -2.24, 0.06], [-0.16, 0.06, -1.17]]}, {"site": "S3", "mean": -1.73, "tensor": [[-2.11, 0.24, 0], [0.27, -0.83, 0.32], [-0.06, 0.28, -2.27]]}, {"site": "S4", "mean": -1.77, "tensor": [[-1.22, 0.46, 0.35], [0.44, -1.95, 0.27], [0.39, 0.16, -2.13]]}], "infrared_active_frequencies_cm-1": [43, 59, 70, 72, 86, 98, 106, 116, 117, 120, 122, 133, 142, 144, 170, 172, 175, 175, 184, 184, 199, 200, 203, 213, 261, 283, 304, 333, 344, 346, 348, 350, 361, 364, 404, 406, 408, 411, 414, 418, 423, 427, 428, 431, 450, 453, 495, 499, 499, 500, 505, 535], "permittivity_that_each_adds": [0.01, 0.02, 0.03, 0.0, 0.07, 0.0, 0.01, 0.07, 0.09, 0.02, 0.0, 0.06, 0.02, 0.06, 0.0, 0.07, 0.0, 0.0, 0.0, 0.0, 0.03, 0.03, 0.0, 0.0, 0.0, 0.01, 0.0, 0.0, 0.03, 0.01, 0.0, 0.07, 0.02, 0.03, 0.08, 0.25, 0.01, 0.19, 0.08, 0.0, 0.13, 0.12, 0.01, 0.01, 0.22, 0.02, 0.0, 0.01, 0.11, 0.04, 0.09, 0.02], "other_optical_frequencies_cm-1": [61, 69, 90, 108, 133, 150, 186, 209, 223, 334, 363, 406, 411, 427, 458, 491, 498], "highest_polar_longitudinal_frequency_cm-1": 554}, "ground_state": {"method": "r²SCAN+rVV10", "program": "dft", "energy_above_hull_meV_per_atom": 102, "magnetic_order": "none"}, "notes_on_the_results": {"notes": ["Of the 2.19 that the ions add to the mean permittivity, 0.25 comes from the vibration at 406 cm⁻¹ (kinetic energy 55% S and 45% Al), 0.22 from that at 450 cm⁻¹ (53% Al and 46% S) and 0.19 from that at 411 cm⁻¹ (57% Al and 43% S). The polar vibrations' mean frequency, weighted by what each adds and taken over inverse squares, is 219 cm⁻¹. That leaves out those under 86 cm⁻¹, which together add only 0.06.", "The lowest optical vibration's kinetic energy is 68% S and 31% Al, and the highest one's 58% Al and 42% S."]}, "run_times": {"this_property": ["r²SCAN+rVV10 finite-difference Γ-point phonons with their ground state (24 atoms, 18 k-points): 4.7 min on 16 vCPUs (Intel Xeon).", "r²SCAN DFPT permittivity and Born charges with their ground state (24 atoms, 18 k-points, further k-points of its own for the field's response): 22 s on 16 vCPUs (AMD EPYC).", "Together these used 82 vCPU-minutes."]}}